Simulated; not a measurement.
{"formula": "KAsH2", "space_group": "Pmmn", "property": "refractive index and optical absorption", "method": {"name": "r²SCAN by independent particles, moved to HSE06's gap, without excitons, local fields, phonons or spin–orbit coupling", "program": "dft", "known_error": "In our tests on 54 crystals with direct gaps over 1.2 eV, it missed the refractive index measured below the gap by 3% on average, while Abbe numbers were about a quarter too high, and absorption near the edge was often only half the measured."}, "notes": ["The onsets share the error of HSE06's gap. In our tests on 150 semiconductors to which it gave 1 to 4 eV, HSE06 missed the measured gap by 0.3 eV on average, and was up to about 1 eV too narrow in ionic ones.", "The remaining notes are on the crystal's structure and ground state.", "The gap in r²SCAN is typically 20 to 30% too narrow, by our tests."], "values": {"refractive_index_at_long_wavelengths": 1.86, "electronic_permittivity": 3.44, "refractive_index_at_589_nm": 1.97, "refractive_index_at_589_nm_by_polarisation": {"along a": 1.87, "along b": 2.08, "along c": 1.95}, "birefringence_at_long_wavelengths": 0.104, "birefringence_at_589_nm": 0.21, "abbe_number": null, "onset_of_direct_absorption_at_1_per_μm_eV": 2.56, "onset_above_band_gap_eV": 0.04, "onset_of_direct_absorption_at_10_per_μm_eV": 3.29, "direct_absorption_at_589_nm_per_μm": 0, "efficiency_of_an_ideal_solar_cell_0.5_μm_thick_by_direct_absorption_percent": 10.5}, "structure": {"origin_choice": 2, "cell": {"a": 4.467, "b": 5.46, "c": 7.105}, "sites": [["K", "2a", 0.25, 0.25, 0.2454], ["As", "2a", 0.25, 0.25, 0.768], ["H", "4f", 0.0054, 0.25, 0.6184]], "relaxed_in": "r²SCAN", "starting_structure": "a calculated one from the Alexandria database"}, "ground_state": {"method": "r²SCAN", "program": "dft", "energy_above_hull_meV_per_atom": 1, "magnetic_order": "none"}, "notes_on_the_results": {"notes": ["Every transition is moved up by 0.37 eV, which makes the least direct gap 2.52 eV, as in HSE06. That is also its band gap.", "The transition across r²SCAN's least direct gap, at Γ, is allowed: its Kane energy 2|p|²/m is 2.18 eV, as a mean over polarisations (0.00 along a, 6.5 along b and 0.00 along c).", "Some polarisation reaches 1 per μm at 2.52 eV, and at 3.36 eV all of them do, a spread of 0.84 eV. By axis, it is first reached at 3.36 eV along a, 2.52 eV along b and 3.09 eV along c.", "Up to 10 eV, the mean ε₂, smoothed by 0.1 eV, has peaks of 2.0 at 3.5 eV, 4.0 at 6.0 eV, 3.7 at 7.3 eV and 4.0 at 8.2 eV.", "The mean index rises by 0.1544 from 656 to 486 nm, for an Abbe number of 6.3, which doesn't count, since the crystal absorbs at or near those wavelengths.", "Sunlight (AM1.5G) offers 6.0 mA/cm² above the band gap of 2.52 eV, of which a film 500 nm thick on a mirror, with no reflection at its front, absorbs 5.2. With only the radiative loss of a perfect absorber with that gap, a film's efficiency would be 10.5%."]}, "run_times": {"this_property": ["HSE06 single point with band energies (8 atoms, 64 k-points, bands at 1 k-point): 13 s on 16 vCPUs (Intel Xeon).", "r²SCAN single point with independent-particle optics (8 atoms, 96 k-points, 48-point k-mesh for the optics, 60 bands, k·p interpolation between the k-points): 48 s on 4 vCPUs (Intel Xeon).", "r²SCAN single point with independent-particle optics (8 atoms, 96 k-points, 1 k-point for the optics, 14 empty bands): 10 s on 4 vCPUs (Intel Xeon).", "Together these used 7.3 vCPU-minutes."]}}